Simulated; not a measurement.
{"formula": "Mg2Zn3Sn", "space_group": "P6_3/mmc", "property": "Bader charges", "method": {"name": "r²SCAN, with Bader's analysis of the density", "program": "our DFT code", "known_error": "In our tests on over 100 crystals, our DFT code's and VASP's mean charges of an element differed by 0.01 e in the median, and by about 0.3 e at most, in perchlorates, where our DFT code's match a calculation with all the electrons."}, "notes": ["A Bader charge is not an oxidation state: in a salt it's usually smaller, and in an alloy it also counts how the atoms share the space.", "Our own script averages the atoms' charges, and gives any maximum of the density on a bond between two like atoms of a non-metal or metalloid to those atoms.", "Electrons between the atoms, as in an electride, count as an atom's unless the density has a maximum there.", "The values leave out spin–orbit coupling.", "The remaining notes are on the crystal's structure and ground state.", "r²SCAN puts grey tin, the reference for Sn, about 0.1 eV per atom too far below white tin, the metal (against the real difference in Mehl et al., arXiv:2010.07168). So a metal's formation energy can be about 0.1 eV too high for each Sn atom, as our fit to measured intermetallics also finds, with a wide scatter. That changes its energy above the hull only where elemental Sn is a competing phase."], "caution": "The crystal's structure or ground state is in some doubt; see the notes after the results.", "values": {"mean_charges_e": {"Mg": 1.54, "Zn": -0.51, "Sn": -1.56}, "mean_basin_volumes_Å3": {"Mg": 7.5, "Zn": 19.9, "Sn": 41.1}}, "structure": {"cell": {"a": 5.006, "c": 10.681}, "sites": [["Mg", "4f", "1/3", "2/3", 0.1017], ["Zn", "6h", 0.8319, 0.6638, 0.25], ["Sn", "2a", 0, 0, 0]], "relaxed_in": "r²SCAN", "starting_structure": "a calculated one from the Alexandria database"}, "ground_state": {"method": "r²SCAN", "program": "our DFT code", "energy_above_hull_meV_per_atom": 82, "magnetic_order": "none"}, "notes_on_the_results": {"notes": ["The remaining notes are on the crystal's structure and ground state.", "The crystal's relaxation moved far from the starting structure."]}, "run_times": {"this_property": ["Our DFT code, r²SCAN single point with Bader charges (12 atoms, 500 k-points): 23 s on 4 vCPUs (Intel Xeon)."]}}